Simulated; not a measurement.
{"formula": "CrSbS4", "space_group": "C2/m", "property": "lattice thermal conductivity", "of": {"temperature_K": 300}, "method": {"name": "the phonons' Boltzmann equation with three-phonon, four-phonon and isotope scattering but none by spins, and wave-like tunnelling between branches, on forces from r²SCAN+rVV10", "program": "The DFT code, phono3py 4.13 and FourPhonon 1.3, with our own scripts for the force constants", "known_error": "In our test of r²SCAN+rVV10 near 300 K on 14 crystals of layers or chains, and none of molecules, it was typically a factor of 1.4 from the measured value, and mostly too high. None of those was a metal or a magnet, or held hydrogen."}, "notes": ["The conductivity is a mean over directions, for the perfect lattice as it is at 0 K, whether or not that survives to this temperature.", "The force constants were fitted to the forces in 118 randomly displaced supercells, with Born charges found by perturbation theory with PBEsol+U, on the crystal as relaxed in that, with a U of 2.8 eV on Cr.", "Across weak bonds the value is the least sure: in three layered crystals, other random supercells moved it by 11 to 24%, and the ratio of the best direction to the worst by up to 37%.", "The forces are those of the antiferromagnetic state that was calculated, at 0 K. Heat that the spins carry is left out, and so is their scattering of phonons. That scattering would lower the lattice's part, above all where the spins are disordered. In our test at 300 K, MnF₂, MnO and MnTe, and NiO and Fe₂O₃ with a U, came out at 0.7 to 1.4 times their measured conductivities, but Cr₂O₃ at 3.4 times.", "The strongest bonds set the cubic forces' share, which says little of a loosely held atom.", "The carriers' medians are weighted by the heat that each mode carries, and that of the free path needn't be the product of the other two. These medians follow whichever modes still carry the heat, so more scattering can raise them.", "The carriers' speed along a direction is only its part that way, and the figures that name no direction are of the mean.", "Branches are counted from the lowest at each wavevector.", "The phonons' mesh has 2,090 wavevectors, and a listed mode's share of the heat is that of all its equivalent wavevectors together. The modes nearest Γ also stand for the longer waves that the mesh misses, so their shares, and those of the lowest frequencies, depend on the mesh.", "The grains' walls are taken to scatter every phonon. The values by axis within one grain include tunnelling.", "The crystal is taken as perfectly ordered, and any mixing of its elements on one kind of site, as in a solid solution, would usually lower the conductivity, and greatly if their masses differ widely.", "An element's sites are numbered in the order in which the structure lists them.", "The heat capacity and the diffusivity too are the vibrations' alone.", "Wavevectors q are in the reciprocal axes of the conventional cell.", "The values leave out spin–orbit coupling.", "The remaining notes are on the crystal's structure and ground state.", "Without a U, the gap in r²SCAN+rVV10 of a compound with moments on an open d shell can be several times too narrow.", "r²SCAN+rVV10 can choose the wrong magnetic order, or give one to a crystal that really has none."], "structure": {"cell": {"a": 11.88, "b": 3.547, "c": 6.092, "beta": 99.84}, "sites": [["Cr", "2a", 0, 0, 0], ["Sb", "2d", 0, 0.5, 0.5], ["S", "4i", 0.1228, 0, 0.3585], ["S", "4i", 0.3854, 0, 0.1198]], "relaxed_in": "r²SCAN+rVV10", "starting_structure": "a calculated one from the Alexandria database"}, "values": {"conductivity_W_per_m_K": 19, "conductivity_by_axis_W_per_m_K": {"a": 3.1, "b": 30, "c": 24}, "principal_conductivities_W_per_m_K": [2.4, 24, 30], "isotopically_pure_conductivity_W_per_m_K": 19, "conductivity_in_100_nm_grains_W_per_m_K": 9.4, "conductivity_by_axis_within_one_100_nm_grain_W_per_m_K": {"a": 1.3, "b": 17, "c": 11}, "frequency_below_which_heat_is_carried_in_100_nm_grains_cm-1": {"50%": 92, "90%": 172}, "percent_of_heat_by_the_lowest_three_branches_in_100_nm_grains": 68, "lattice_thermal_diffusivity_mm2_per_s": 11, "isochoric_heat_capacity_MJ_per_m3_K": 1.75, "heat_carriers": {"median_free_path_nm": 98, "median_speed_km_per_s": 3.3, "median_lifetime_ps": 22, "percent_of_heat_capacity_that_carries_half_the_heat": 1.9}, "heat_carriers_along_the_best_direction": {"median_speed_km_per_s": 3.0, "median_lifetime_ps": 19, "percent_of_heat_capacity_that_carries_half_the_heat": 1.9}, "heat_carriers_along_the_worst_direction": {"median_speed_km_per_s": 1.5, "median_lifetime_ps": 87, "percent_of_heat_capacity_that_carries_half_the_heat": 0.13}, "frequency_below_which_heat_is_carried_cm-1": {"50%": 68, "90%": 146}, "percent_of_heat_by_frequency_cm-1": {"0 to 40": 27, "40 to 60": 17, "60 to 80": 13, "80 to 100": 14, "100 to 120": 11, "120 to 140": 7, "140 to 160": 4, "160 to 180": 2, "over 180": 5}, "percent_of_heat_by_branch": {"1": 14, "2": 25, "3": 41, "4": 8, "5": 8, "6": 2, "7 to 18": 3}, "modes_that_carry_the_most_heat": [{"branch": 3, "at": "q = (1/5, 1/19, 0)", "equivalent_wavevectors": 4, "frequency_cm-1": 31, "speed_km_per_s": 5.7, "lifetime_ps": 120, "percent_of_heat": 2.1}, {"branch": 3, "at": "q = (0, 0, 1/11)", "equivalent_wavevectors": 2, "frequency_cm-1": 32, "speed_km_per_s": 6.3, "lifetime_ps": 170, "percent_of_heat": 2.1}, {"branch": 3, "at": "q = (1/5, 0, −1/11)", "equivalent_wavevectors": 2, "frequency_cm-1": 33, "speed_km_per_s": 6.1, "lifetime_ps": 130, "percent_of_heat": 1.5}, {"branch": 3, "at": "q = (0, 1/19, 0)", "equivalent_wavevectors": 2, "frequency_cm-1": 30, "speed_km_per_s": 6.0, "lifetime_ps": 140, "percent_of_heat": 1.5}, {"branch": 3, "at": "q = (0, 1/19, 1/11)", "equivalent_wavevectors": 4, "frequency_cm-1": 43, "speed_km_per_s": 6.0, "lifetime_ps": 67, "percent_of_heat": 1.3}, {"branch": 3, "at": "q = (1/5, 1/19, −1/11)", "equivalent_wavevectors": 4, "frequency_cm-1": 43, "speed_km_per_s": 5.9, "lifetime_ps": 61, "percent_of_heat": 1.1}, {"branch": 2, "at": "q = (0, 1/19, 1/11)", "equivalent_wavevectors": 4, "frequency_cm-1": 27, "speed_km_per_s": 3.8, "lifetime_ps": 130, "percent_of_heat": 1.1}, {"branch": 3, "at": "q = (1/5, 1/19, 1/11)", "equivalent_wavevectors": 4, "frequency_cm-1": 45, "speed_km_per_s": 5.8, "lifetime_ps": 58, "percent_of_heat": 0.9}], "heat_capacity_weighted_anharmonic_linewidth_percent_of_frequency": 0.75, "cubic_forces_at_classical_thermal_displacements_percent_of_harmonic": 16, "four_phonon_percent_of_heat_carrying_phonons_scattering": 5, "tunnelling_percent_of_conductivity": 0}, "ground_state": {"method": "r²SCAN+rVV10", "program": "dft", "energy_above_hull_meV_per_atom": 19, "magnetic_order": "antiferromagnetic"}, "notes_on_the_results": {"notes": ["The direction of the lowest principal value lies along the normal to b and c.", "The conductivity would be 5% higher without four-phonon scattering, and 8% lower in the relaxation-time approximation.", "Our own correction for the longest sound waves, which phono3py's mesh samples poorly, gives 8% of the conductivity.", "By the fitted force constants, the lowest optical mode at Γ is 117 cm⁻¹, moving the atoms mostly along b, with 44% of its kinetic energy on Sb, 31% on S (30% on S2) and 25% on Cr; and the lowest mode of the waves that double the cell, at the zone-boundary point q = (1, 0, 0), is 26 cm⁻¹, moving the atoms mostly along b, with 42% of its kinetic energy on Sb, 41% on S (21% on S2 and 20% on S1) and 17% on Cr. Under 40 cm⁻¹ the fit can be off by tens of cm⁻¹, and can hide a weak instability. A mode can be low because its atoms are heavy, so these shares needn't show which atom is held most loosely.", "A separate calculation of its harmonic spectrum, by frozen waves, found no imaginary mode at its own wavevectors."]}, "run_times": {"this_property": ["Drawing of randomly displaced supercells: 2 s on 4 vCPUs (AMD EPYC).", "r²SCAN+rVV10 single point, 122 runs (spin-polarised): from 12 s (36 atoms, 2×2×2 k-mesh) to 51 s (60 atoms, 16 k-points) on 16 vCPUs (AMD EPYC), summing to 48 min.", "PBEsol+U single point, 12 runs (12 atoms, spin-polarised): from 7 s (24 k-points, light settings) to 14 s (48 k-points) on 4 vCPUs (AMD EPYC), summing to 2.0 min.", "PBEsol+U single point (12 atoms, 192 k-points, spin-polarised): 12 s on 16 vCPUs (AMD EPYC).", "PBEsol+U search for the lowest filling of the orbitals, 2 runs (12 atoms, 15 k-points, spin-polarised, light settings): 4 to 5 s each on 4 vCPUs (AMD EPYC).", "PBEsol+U relaxation, 2 runs (12 atoms, spin-polarised): 12 s (180 k-points, 2 steps) and 16 s (80 k-points, 8 steps) on 16 vCPUs (AMD EPYC).", "PBEsol+U single point with band energies, 2 runs (12 atoms, 180 k-points, spin-polarised): 14 s (bands at 21 k-points) and 21 s (bands at 169 k-points) on 16 vCPUs (AMD EPYC).", "PBEsol+U DFPT permittivity and Born charges with their ground state (12 atoms, 180 k-points, further k-points of its own for the field's response, spin-polarised): 91 s on 16 vCPUs (AMD EPYC).", "phono3py and FourPhonon, phonon Boltzmann transport with three-phonon scattering and randomly sampled four-phonon processes, after a fit of force constants to given forces (6 atoms, 2,090 three-phonon q-points): 4.9 min on 16 vCPUs (AMD EPYC).", "Together these used 15 vCPU-hours."]}}